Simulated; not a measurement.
{"formula": "IrF3", "space_group": "R-3c", "property": "band gap under pressure", "method": {"name": "r²SCAN, from cells of slightly less and more volume with the shape and atoms relaxed, at 0 K", "program": "dft", "known_error": "In our tests of r²SCAN on nine mostly stiff crystals without moments, the gap's dE/d ln V was on average 1.0 eV from the measured one and its dE/dP 7 meV per GPa, though a soft crystal's error per GPa can be many times that."}, "notes": ["The slopes leave out spin–orbit coupling, which can change them.", "The remaining notes are on the crystal's structure and ground state.", "In our tests on compounds of Rh, Ir, Pd, Pt or Au with oxygen or a halogen, the gap in r²SCAN was typically 30 to 50% narrower than HSE06's, which may itself be too wide."], "values": {"gap_slope_with_pressure_meV_per_GPa": 40.9, "gap_slope_with_log_volume_eV": -2.74, "least_direct_gap_slope_with_log_volume_eV": -3.44, "hydrostatic_bulk_modulus_GPa": 67.1}, "structure": {"cell": {"a": 4.942, "c": 13.718}, "sites": [["Ir", "6b", 0, 0, 0], ["F", "18e", 0.3302, 0, 0.25]], "relaxed_in": "r²SCAN", "starting_structure": "a measured one from the Crystallography Open Database"}, "ground_state": {"method": "r²SCAN", "program": "dft", "energy_above_hull_meV_per_atom": 0, "band_gap_eV": 1.66, "band_gap_with_spin_orbit_eV": 1.58, "magnetic_order": "none"}, "notes_on_the_results": {"notes": ["With 2% less and more volume (steps of 0.02 in ln V), and the shape and atoms relaxed, the pressure changes by +1.43 and −1.26 GPa, which is a bulk modulus of 67.1 GPa. Each 1% of volume changes a by 0.40% and c by 0.20%.", "The r²SCAN gap changes by +54 meV when squeezed and by −55 meV when stretched, so dE/d ln V is −2.74 eV and dE/dP is 40.9 meV per GPa.", "The least direct gap changes by +69 meV when squeezed and by −69 meV when stretched, so its dE/d ln V is −3.44 eV and its dE/dP is 51.2 meV per GPa."]}, "run_times": {"this_property": ["r²SCAN relaxation in a fixed cell, 7 runs (8 atoms, 432 k-points): from 11 s (1 step) to 20 s (3 steps) on 4 vCPUs (Intel Xeon), summing to 1.8 min.", "r²SCAN single point with band energies, 3 runs (8 atoms, bands at 32 k-points): from 3 s to 7 s (both of those: 100 k-points) on 4 vCPUs, summing to 14 s.", "Together these used 8.3 vCPU-minutes."]}}